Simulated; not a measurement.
{"formula": "TlAg2ICl6", "space_group": "P1", "property": "orbital make-up of the electronic states", "method": {"name": "r²SCAN+rVV10, with Löwdin's projections of the states", "program": "our DFT code", "known_error": "In our tests on 61 crystals, our DFT code and VASP agreed within 0.05 eV on a centre and 1 point on a share nine times in ten, but another choice of orbitals often changes a share by 10 to 60% of itself, and typically moves a centre by 0.1 eV, or by 0.3 for an early metal's d and 0.7 for a metal's p."}, "notes": ["Our DFT code projects the states on free atoms' orbitals, made orthogonal by Löwdin's method, and our own script averages over energy, so counts and shares are approximate.", "A shell's centre is the mean energy of the middle 80% of its filled states, over all its element's atoms, and its marks are the means around their 10% and 90% points. Its count includes its share of the bonds, so a formally empty shell has one too.", "The shares of the highest filled and the lowest empty state are means over any states that are degenerate with them. Those within 0.3 eV can differ, since a flatter band nearby can outweigh that state.", "The rest of the states lies in shells that aren't named, such as most elements' outer s, or in no orbital, as between the atoms. Most metals' empty p shells aren't projected on, so their neighbours' counts and shares take in part of that weight.", "These states are calculated without spin–orbit coupling, which would split I 5p and Tl 6p.", "The remaining notes are on the crystal's structure and ground state.", "The gap of a halide in r²SCAN+rVV10 is typically 25 to 35% too narrow, by our tests."], "caution": "The crystal's structure or ground state is in some doubt; see the notes after the results.", "structure": {"cell": {"a": 6.542, "b": 7.132, "c": 7.67, "alpha": 125.56, "beta": 101.19, "gamma": 100.54}, "sites": [["Tl", "1a", 0, 0, 0], ["Ag", "1a", 0.5781, 1.0287, 0.3722], ["Ag", "1a", 0.9647, 0.6887, 0.3904], ["I", "1a", 0.4916, 0.5007, 0.0052], ["Cl", "1a", 0.1676, 0.9802, 0.3272], ["Cl", "1a", 0.2333, 0.8036, 0.7824], ["Cl", "1a", 0.3233, 0.4688, 0.2652], ["Cl", "1a", 0.6678, 0.5445, 0.754], ["Cl", "1a", 0.8217, 0.037, 0.6903], ["Cl", "1a", 0.7784, 0.2322, 0.2336]], "relaxed_in": "r²SCAN+rVV10", "starting_structure": "a calculated one from the Alexandria database"}, "values": {"filled_shells": {"Tl 6s": {"electrons_per_atom": 1.1, "centre_eV": -6.72, "lower_mark_eV": -13.1, "upper_mark_eV": -3.8}, "Tl 6p": {"electrons_per_atom": 1.3, "centre_eV": null, "lower_mark_eV": null, "upper_mark_eV": -2.2}, "Ag 4d": {"electrons_per_atom": 9.9, "centre_eV": -1.93, "lower_mark_eV": -3.5, "upper_mark_eV": -0.6}, "I 5p": {"electrons_per_atom": 4.7, "centre_eV": -2.32, "lower_mark_eV": -5.4, "upper_mark_eV": -0.2}, "Cl 3p": {"electrons_per_atom": 5.4, "centre_eV": -2.62, "lower_mark_eV": -4.7, "upper_mark_eV": -0.9}}, "shares_within_0.3_eV_of_the_valence_band_top_percent": {"Ag 4d": 37, "Cl 3p": 34, "I 5p": 27, "the rest": 1}, "shares_within_0.3_eV_of_the_conduction_band_bottom_percent": {"Cl 3p": 43, "Tl 6s": 34, "I 5p": 9, "Ag 4d": 2, "the rest": 12}, "shares_of_the_highest_filled_state_percent": {"Ag 4d": 38, "Cl 3p": 35, "I 5p": 26, "the rest": 1}, "shares_of_the_lowest_empty_state_percent": {"Cl 3p": 39, "Tl 6s": 32, "I 5p": 10, "Ag 4d": 3, "the rest": 16}}, "ground_state": {"method": "r²SCAN+rVV10", "program": "our DFT code", "energy_above_hull_meV_per_atom": 32, "magnetic_order": "none"}, "notes_on_the_results": {"notes": ["Part of Tl 6p lies far down, among the s bands, which pull its lower mark down to −15.4 eV, and can pull its centre too, which comes out at −7.97 eV, so neither is given as a value.", "Energies are from the valence-band top, and states are counted down to −12 eV, or −17 for Tl 6s, Tl 6p, I 5p and Cl 3p. A shell may have gaps between its marks, so its centre is a mean and needn't be a level. Weight in a distant band can pull a mark far out, and the centre too.", "The remaining notes are on the crystal's structure and ground state.", "The crystal's relaxation moved far from the starting structure."]}, "run_times": {"this_property": ["Our DFT code, r²SCAN+rVV10 single point with density of states (10 atoms, 100 k-points, 900-point k-mesh for the density of states): 2.0 min on 16 vCPUs (Intel Xeon)."]}}